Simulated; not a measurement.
{"formula": "Ba3Ta2Se9", "space_group": "P2_1/c", "property": "a calculation that gave no result", "of": "relaxed structure and ground state", "method": {"name": "HSE06", "program": "VASP 6.6.1", "in_general": "The crystal is relaxed with density functional theory in VASP, a plane-wave PAW code, using HSE06, a hybrid functional with a quarter of exact exchange at short range, with spin. DFT starts from a learned potential's guess (PET-MAD or PET-OMat) where that lies near the starting structure, and from the starting structure too where the guess goes far. A few collinear magnetic orders are tried wherever a moment survives, and the relaxation keeps the starting symmetry unless such an order lowers it. All this is at 0 K, for perfectly ordered crystals, without zero-point energy, spin–orbit coupling, a Hubbard U or long-range dispersion forces. VASP gives the energies, forces and stresses, and our own optimiser moves the atoms and the cell, with the stress corrected for the finite cutoff."}, "notes": ["Its times may leave out other runs that it had begun."], "structure": {"relaxed_in": null, "starting_structure": "a measured one from the Crystallography Open Database", "before_relaxation": {"space_group": "P2_1/c", "cell": {"a": 7.358, "b": 12.374, "c": 17.593, "beta": 97.36}, "sites": [["Ba", "4e", 0.2377, 0.0887, 0.084], ["Ba", "4e", 0.2449, 0.0703, 0.4203], ["Ba", "4e", 0.246, 0.7416, 0.7472], ["Ta", "4e", 0.2196, 0.0565, 0.8505], ["Ta", "4e", 0.2747, 0.0656, 0.6539], ["Se", "4e", 0.0017, 0.025, 0.2511], ["Se", "4e", 0.0022, 0.6521, 0.582], ["Se", "4e", 0.0106, 0.1902, 0.6153], ["Se", "4e", 0.2022, 0.5868, 0.0711], ["Se", "4e", 0.256, 0.2295, 0.7588], ["Se", "4e", 0.3127, 0.5838, 0.4398], ["Se", "4e", 0.4675, 0.2045, 0.8821], ["Se", "4e", 0.4916, 0.5177, 0.2596], ["Se", "4e", 0.4952, 0.1578, 0.585]]}}, "notes_on_the_results": {"notes": ["The cell is over our size limit for HSE06 in VASP, which counts its volume, electrons and k-points."]}, "run_times": {"this_calculation": ["The learned potential PET-MAD, first guess at the structure, which DFT may not use (56 atoms): 14 s on 4 vCPUs (AMD EPYC).", "VASP, r²SCAN single point, 3 runs (56 atoms): from 15 min (4 k-points, spin-polarised, light settings) to 79 min (16 k-points) on 16 vCPUs, summing to 1.8 h.", "The learned potential PET-OMat, finite-difference Hessian to precondition DFT's relaxation, 2 runs (56 atoms): 18 to 40 s each on 4 vCPUs (AMD EPYC).", "VASP, r²SCAN relaxation, 2 runs (56 atoms, 4 k-points, 5 steps): 47 min to 1.9 h each on 16 vCPUs.", "Together these used 72 vCPU-hours."]}}